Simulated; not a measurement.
{"formula": "CaCu5Al7", "space_group": "Imm2", "property": "relaxed structure and formation energy", "method": {"name": "r²SCAN", "program": "dft", "known_error": "On alloys and other crystals with few anions or none in our tests, it missed measured formation enthalpies by 0.05 eV per atom and volumes by 1.5% on average. Its competing phases and elements may have used one too. Put on one zero, their energies agreed within 0.13 meV per atom in nine of ten, but about one magnetic run in fifty ended in another state."}, "notes": ["A learned potential took the relaxation's first steps, and DFT finished it. No distortion of lower symmetry was looked for, except any that an order of spins or orbitals brings, so the crystal may be unstable against one.", "The hull is built from a list of measured and predicted phases of these elements, in the same method. Most of those were relaxed by a learned potential and then loosely by DFT, which in a few left the potential's cell as it was.", "In our tests the cohesive energies of 22 transition metals missed by 0.4 eV per atom on average, and a compound carries its elements' errors in proportion.", "The states at the Fermi level are averaged over about 0.1 eV.", "A label such as Cu1 counts that element's sites, in the structure's order.", "The formation energy is relative to fcc Ca, fcc Cu and fcc Al.", "Our list of phases has no other structure of this formula, so none was compared."], "structure": {"cell": {"a": 5.082, "b": 8.704, "c": 8.655}, "sites": [["Ca", "2a", 0, 0, 0], ["Cu", "2b", 0, 0.5, 0.274], ["Cu", "8e", 0.2486, 0.2523, 0.7499], ["Al", "2a", 0, 0, 0.3517], ["Al", "2a", 0, 0, 0.6561], ["Al", "2b", 0, 0.5, 0.7303], ["Al", "4d", 0, 0.2882, 0.4946], ["Al", "4d", 0, 0.3484, 0.0099]], "relaxed_in": "r²SCAN", "before_relaxation": {"source": "a calculated one from the Alexandria database", "space_group": "Imm2", "cell": {"a": 5.117, "b": 8.817, "c": 8.713}, "sites": [["Ca", "2a", 0, 0, 0], ["Cu", "2b", 0, 0.5, 0.2731], ["Cu", "8e", 0.2485, 0.2527, 0.7496], ["Al", "2a", 0, 0, 0.3523], ["Al", "2a", 0, 0, 0.6556], ["Al", "2b", 0, 0.5, 0.729], ["Al", "4d", 0, 0.2904, 0.4943], ["Al", "4d", 0, 0.3482, 0.0095]]}}, "values": {"formation_energy_eV_per_atom": -0.308, "energy_above_hull_meV_per_atom": 0, "cohesive_energy_eV_per_atom": 3.9, "band_gap_eV": 0.0, "states_at_fermi_level_per_eV_per_atom": 0.24, "unenhanced_sommerfeld_coefficient_mJ_per_K2_per_mol_of_atoms": 0.56, "density_g_per_cm3": 4.74, "volume_Å3_per_atom": 14.72, "magnetic_order": "none", "dimensions_of_bonding": 3, "is_polar": true, "nearest_neighbours_Å": {"Cu–Al": 2.5, "Cu–Cu": 2.53, "Al–Al": 2.63, "Ca–Al": 2.98}, "neighbours": {"Ca": "10 Al at 2.98 to 3.23 Å and 10 Cu (2 at 3.21, 4 at 3.31 and 4 at 3.33 Å)", "Cu1": "4 Cu at 2.55 Å, 6 Al (2 at 2.64, 2 at 2.65 and 2 at 2.74 Å) and 2 Ca at 3.21 Å [distorted icosahedron]", "Cu2": "7 Al at 2.50 to 2.71 Å, 3 Cu (1 at 2.53, 1 at 2.55 and 1 at 2.56 Å) and 2 Ca at 3.31 and 3.33 Å [icosahedron]", "Al1": "9 Al (5 at 2.63 to 2.80 and 4 at 3.17 Å), 4 Cu at 2.66 Å and 1 Ca at 3.04 Å", "Al2": "7 Al (1 at 2.63, 2 at 2.87 and 4 at 3.13 Å), 6 Cu (4 at 2.66 and 2 at 2.74 Å) and 1 Ca at 2.98 Å", "Al3": "4 Cu at 2.50 Å, 6 Al (4 at 2.75 and 2 at 2.76 Å) and 2 Ca at 3.23 Å [distorted icosahedron]", "Al4": "5 Cu (2 at 2.50, 2 at 2.56 and 1 at 2.65 Å), 5 Al at 2.75 to 2.87 Å and 2 Ca at 3.14 Å [distorted icosahedron]", "Al5": "5 Cu (2 at 2.59, 1 at 2.64 and 2 at 2.71 Å), 8 Al at 2.64 to 3.17 Å and 1 Ca at 3.03 Å"}, "lowest_mixture_of_other_formulas": [{"formula": "CaCu4Al8", "space_group": "I4/mmm", "share_of_atoms": 0.571, "formation_energy_eV_per_atom": -0.288, "structure_is_from": "the Materials Project"}, {"formula": "CaCu6Al5", "space_group": "Fddd", "share_of_atoms": 0.396, "formation_energy_eV_per_atom": -0.342, "structure_is_by_analogy": true}, {"formula": "CuAl2", "space_group": "Fm-3m", "share_of_atoms": 0.033, "formation_energy_eV_per_atom": -0.211, "structure_is_from": "the Materials Project"}], "energy_above_that_mixture_meV_per_atom": -1}, "notes_on_the_results": {"notes": ["The relaxed crystal is itself among the listed phases, one from Alexandria.", "No lower state came from starting with parallel spins."]}, "run_times": {"relaxation_and_ground_state": ["The learned potential PET-MAD, first guess at the structure, which DFT may not use (13 atoms): 12 s on 4 vCPUs (AMD EPYC).", "r²SCAN single point, 4 runs (13 atoms): from 17 s (45 k-points, spin-polarised) to 32 s (160 k-points, spin-polarised, light settings) on 4 vCPUs (AMD EPYC), summing to 99 s.", "r²SCAN single point (13 atoms, 500 k-points): 14 s on 16 vCPUs (AMD EPYC).", "r²SCAN relaxation (13 atoms, 180 k-points, 4 steps): 12 s on 16 vCPUs (AMD EPYC).", "r²SCAN single point with band energies (13 atoms, 256 k-points, bands at 228 k-points): 27 s on 16 vCPUs (AMD EPYC).", "Together these used 22 vCPU-minutes."]}}